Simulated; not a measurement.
{"material": "amorphous SiO₂/largely crystalline HfO₂ with an oxide layer of 75% Sc and 25% Ge", "family": "dipole layers between amorphous silica and largely crystalline hafnia", "design": {"dopant": "Ge", "codopant": "Sc", "share": 75}, "added_cations_1e14_per_cm2": {"Ge": 1.81, "Sc": 5.44}, "method": "Learned potentials made this structure. NEP89 quenched the two films, and PET-MAD relaxed them, and then, with every mass set to 25 u, melted the middle of the stack at 5000 K, held it at 3200 K for 4.5 ps, cooled it to 1400 K in 9 ps and then to 100 K, and relaxed it. r²SCAN at 500 eV (PAW, Γ point, dipole correction) then relaxed it for up to 12 steps, towards 0.12 eV/Å. Atoms tagged 0 stayed where the potentials put them, and those tagged 2 moved as one body. The undoped stacks' and crystalline oxides' values were calculated beforehand in the DFT code, with the same PAW files. A threshold shift is the vacuum step of a blank, which is the same stack with a layer of HfO₂, less this stack's.", "check_against_measurements": "This method missed its check: for six elements, differences between mean shifts were 0.32 V off, where 0.25 was allowed and predicting no change gives 0.44. That supports a large change's direction, and not its size. The other quantities are unchecked. No measured shift was compared for Ge. Measured with Sc alone, in other stacks: −0.05 V for a whole film of its oxide, with fixed charge taken out (Adachi et al., ECS Transactions 11(4), 157, 2007).", "limits": "There is no silicon channel, gate metal or fixed charge, and the layer was put at the interface by hand. The potentials have no explicit long-range electrostatics. PET-MAD's energies favour large dipoles more than r²SCAN's do, so it probably exaggerates differences between layers. The slab's free faces can set its gap. The melt's height is fixed by an assumed volume for each oxide, which the added thickness mostly repeats.", "note": "This is one small glass. Its step scatters from glass to glass by 0.6 to 1.2 V, depending on the layer, so only the mean of many is a prediction. A state's shares are as the DFT code divides it among the atoms, and another division would give other shares.", "zero_of_the_shifts": "The blank only adds HfO₂ to HfO₂, which should shift nothing, yet its vacuum step lies 0.26 ± 0.05 V from that of the stack with no layer, for an unknown cause. So the zero of these shifts is unsure by about that much, and those from the blank were mostly more negative than the measured ones. This layer's mean shift is negative from the blank and positive from the stack with no layer, so the calculation doesn't show which way it moves a threshold.", "threshold_shift_of_all_cells_V": {"mean": -0.05, "standard_error": 0.074, "cells": 128, "mean_from_the_stack_with_no_layer": 0.215}, "r2SCAN": {"vacuum_step_hafnia_less_silica_eV": -1.618, "slab_gap_eV": 4.347, "highest_filled_state_shares": {"O": 0.95, "Si": 0.0, "Hf": 0.05, "Sc": 0.0, "Ge": 0.0}, "lowest_empty_state_shares": {"O": 0.39, "Si": 0.01, "Hf": 0.22, "Sc": 0.31, "Ge": 0.07}, "threshold_shift_V": -0.385, "largest_force_left_eV_per_angstrom": 0.061, "dopants": {"Ge": {"effective_coordination_number": 3.97, "oxygen_bond_angstrom": 1.767, "share_of_its_oxygens_on_Si": 0.14, "share_of_its_oxygens_on_Hf": 0.57}, "Sc": {"effective_coordination_number": 4.77, "oxygen_bond_angstrom": 2.062, "share_of_its_oxygens_on_Si": 0.7, "share_of_its_oxygens_on_Hf": 0.56}}, "Si_O_Si_bridges": 37, "oxygens_on_one_Si": 22, "O_O_bonds": 0}, "structure_from_the_learned_potentials": {"cell_angstrom": [10.5, 10.5, 29.0], "elements": "O O Si O Si Si Si O O O O Si O O O O O O O Si O Si O Si O Si Si O O Si O Si O O O O O Si O O Si O Si Si O O Si O O O O Si Si O O O Si O Si O O O O O O O O Si O Si Si O Hf O O Hf O Hf O O Hf O Hf O O O O O Hf Hf O O Hf O O O O Hf O O Hf O O O O O O O Hf Hf O O O O Hf O Hf O Hf Hf O O Hf Hf Hf O O Hf O O Hf O Hf O O O O Hf O Hf O O O O O O Sc O O Sc Sc Sc O O Sc O O O Ge O O Ge O O Sc", "tags": "011100011011011010010101011011011011110001000101111110110001100010011101221111111222212112211211212112111122122121222221122211212222211122112121111111111111111111111", "positions_angstrom": [[1.367, 3.552, 9.116], [2.415, 3.667, 11.494], [6.836, 4.912, 9.723], [8.916, 5.681, 12.084], [2.68, 0.043, 7.321], [1.785, 3.06, 7.62], [7.221, 2.867, 6.004], [4.898, 10.196, 13.364], [8.796, 8.703, 10.784], [1.906, 1.447, 7.553], [6.667, 10.324, 11.439], [6.42, 9.73, 12.907], [5.672, 4.278, 8.708], [4.643, 4.09, 16.559], [6.113, 8.14, 12.846], [3.459, 10.0, 8.667], [3.244, 6.532, 18.354], [0.466, 3.497, 6.694], [2.461, 7.602, 8.646], [5.855, 8.265, 17.164], [6.526, 1.433, 5.603], [10.007, 6.691, 12.739], [8.234, 2.994, 7.357], [7.951, 10.062, 10.499], [9.153, 5.465, 6.627], [5.388, 5.348, 12.398], [10.414, 0.775, 11.736], [6.089, 9.77, 6.837], [9.022, 0.762, 10.856], [4.134, 0.841, 14.247], [8.081, 5.749, 8.945], [10.425, 8.693, 10.835], [2.794, 0.122, 14.852], [5.876, 3.805, 6.217], [0.65, 6.014, 13.642], [0.345, 7.267, 11.423], [5.951, 5.702, 10.882], [1.135, 3.146, 10.654], [10.291, 7.312, 7.94], [7.688, 7.738, 7.415], [4.943, 3.433, 7.528], [0.434, 9.759, 11.94], [8.811, 6.591, 7.748], [9.366, 3.856, 6.474], [3.839, 0.305, 6.173], [3.752, 8.442, 10.81], [5.399, 0.698, 6.57], [4.888, 3.781, 12.417], [0.422, 0.794, 15.844], [10.284, 1.242, 13.3], [3.984, 6.161, 12.799], [3.034, 3.855, 16.698], [8.775, 4.114, 11.806], [5.242, 8.067, 8.627], [7.67, 3.831, 10.644], [1.053, 1.546, 10.896], [3.756, 8.474, 9.198], [8.5, 3.417, 5.085], [6.584, 8.789, 8.005], [3.336, 1.747, 13.125], [10.24, 3.658, 11.271], [1.533, 9.385, 7.024], [3.312, 3.668, 7.318], [7.314, 9.8, 9.054], [5.108, 1.595, 15.254], [0.505, 9.265, 9.417], [5.182, 1.82, 7.76], [8.753, 3.358, 14.821], [8.368, 3.429, 13.228], [3.384, 3.332, 12.741], [1.046, 8.33, 8.203], [9.066, 7.692, 13.582], [8.464, 9.642, 22.381], [4.966, 0.578, 23.908], [5.047, 1.642, 20.086], [1.414, 5.536, 18.568], [1.413, 6.892, 20.011], [3.169, 2.505, 19.856], [8.36, 1.56, 20.061], [1.284, 1.737, 19.677], [10.422, 8.293, 19.765], [10.212, 5.51, 22.099], [1.46, 4.391, 22.385], [3.214, 0.254, 22.096], [3.212, 5.502, 22.09], [10.07, 4.575, 18.225], [10.214, 0.259, 22.088], [4.938, 4.131, 20.214], [1.255, 0.779, 17.771], [6.714, 6.978, 23.481], [1.462, 0.576, 23.909], [9.816, 1.79, 18.036], [9.224, 0.232, 14.852], [1.459, 3.018, 23.859], [1.656, 9.332, 20.244], [2.98, 7.917, 14.581], [4.959, 3.02, 23.863], [6.744, 2.803, 19.82], [3.212, 2.976, 21.903], [8.437, 6.842, 19.335], [8.502, 0.258, 18.533], [8.461, 5.83, 23.915], [4.94, 9.388, 20.245], [0.433, 8.624, 15.185], [1.321, 4.221, 20.202], [5.07, 6.823, 20.07], [10.212, 8.233, 21.902], [6.713, 8.231, 21.898], [6.817, 7.922, 19.848], [10.214, 6.98, 23.487], [4.963, 5.828, 23.904], [2.234, 2.481, 16.464], [10.214, 2.983, 21.901], [10.328, 9.898, 18.564], [3.214, 6.975, 23.478], [3.213, 8.227, 21.894], [10.215, 1.726, 23.483], [6.715, 0.259, 22.091], [6.714, 1.724, 23.486], [3.308, 8.081, 19.727], [3.042, 3.988, 18.397], [8.464, 0.576, 23.909], [1.463, 9.641, 22.38], [3.214, 1.725, 23.487], [10.071, 2.972, 19.716], [3.281, 1.045, 18.39], [8.463, 8.272, 23.854], [4.877, 5.354, 18.628], [4.962, 8.27, 23.852], [8.465, 3.018, 23.856], [4.963, 4.387, 22.384], [6.714, 5.506, 22.093], [8.464, 4.393, 22.386], [2.024, 9.437, 17.23], [6.126, 8.24, 15.625], [8.444, 9.335, 20.209], [1.465, 8.27, 23.853], [4.964, 9.641, 22.38], [4.451, 8.806, 17.773], [8.32, 5.465, 17.786], [1.465, 5.829, 23.91], [2.697, 3.904, 14.104], [6.708, 2.98, 21.905], [8.39, 4.109, 20.262], [2.124, 5.184, 16.39], [8.175, 1.864, 15.323], [1.246, 2.233, 14.68], [7.633, 10.085, 13.858], [6.703, 4.209, 18.233], [6.324, 2.791, 16.356], [7.294, 7.159, 14.322], [2.357, 5.89, 14.407], [6.826, 9.247, 18.192], [7.847, 4.233, 15.89], [5.046, 0.199, 18.655], [0.166, 7.307, 17.838], [6.677, 1.493, 17.977], [10.326, 3.502, 15.003], [9.83, 8.067, 16.461], [6.434, 5.574, 13.586], [8.836, 9.563, 16.501], [2.136, 9.118, 15.546], [6.26, 6.773, 17.821], [8.638, 6.784, 16.214], [4.062, 8.152, 12.681]]}, "structure_after_r2SCAN": {"cell_angstrom": [10.5, 10.5, 29.0], "elements": "O O Si O Si Si Si O O O O Si O O O O O O O Si O Si O Si O Si Si O O Si O Si O O O O O Si O O Si O Si Si O O Si O O O O Si Si O O O Si O Si O O O O O O O O Si O Si Si O Hf O O Hf O Hf O O Hf O Hf O O O O O Hf Hf O O Hf O O O O Hf O O Hf O O O O O O O Hf Hf O O O O Hf O Hf O Hf Hf O O Hf Hf Hf O O Hf O O Hf O Hf O O O O Hf O Hf O O O O O O Sc O O Sc Sc Sc O O Sc O O O Ge O O Ge O O Sc", "tags": "011100011011011010010101011011011011110001000101111110110001100010011101221111111222212112211211212112111122122121222221122211212222211122112121111111111111111111111", "positions_angstrom": [[1.367, 3.552, 9.116], [2.443, 3.652, 11.475], [6.861, 4.889, 9.692], [8.974, 5.594, 11.973], [2.68, 0.043, 7.321], [1.785, 3.06, 7.62], [7.221, 2.867, 6.004], [4.993, 10.14, 13.308], [8.794, 8.714, 10.785], [1.906, 1.447, 7.553], [6.745, 10.445, 11.411], [6.506, 9.707, 12.812], [5.672, 4.278, 8.708], [4.711, 4.119, 16.33], [6.208, 8.123, 12.65], [3.459, 10.0, 8.667], [3.313, 6.564, 18.125], [0.466, 3.497, 6.694], [2.461, 7.602, 8.646], [5.921, 8.29, 16.941], [6.526, 1.433, 5.603], [10.074, 6.597, 12.614], [8.234, 2.994, 7.357], [8.001, 10.095, 10.46], [9.153, 5.465, 6.627], [5.454, 5.331, 12.334], [10.509, 0.744, 11.64], [6.089, 9.77, 6.837], [9.128, 0.757, 10.747], [4.208, 0.806, 14.134], [8.081, 5.749, 8.945], [10.42, 8.666, 10.812], [2.859, 0.098, 14.716], [5.876, 3.805, 6.217], [0.738, 5.927, 13.485], [0.357, 7.213, 11.292], [6.022, 5.713, 10.842], [1.188, 3.09, 10.633], [10.291, 7.312, 7.94], [7.688, 7.738, 7.415], [4.943, 3.433, 7.528], [0.458, 9.714, 11.921], [8.811, 6.591, 7.748], [9.366, 3.856, 6.474], [3.839, 0.305, 6.173], [3.749, 8.459, 10.803], [5.399, 0.698, 6.57], [4.969, 3.761, 12.299], [0.514, 0.772, 15.698], [10.368, 1.252, 13.181], [4.055, 6.139, 12.725], [3.109, 3.86, 16.481], [8.801, 4.026, 11.716], [5.242, 8.067, 8.627], [7.686, 3.766, 10.562], [1.186, 1.48, 10.821], [3.756, 8.474, 9.198], [8.5, 3.417, 5.085], [6.584, 8.789, 8.005], [3.457, 1.703, 12.98], [10.264, 3.522, 11.235], [1.533, 9.385, 7.024], [3.312, 3.668, 7.318], [7.314, 9.8, 9.054], [5.164, 1.571, 15.146], [0.505, 9.265, 9.417], [5.182, 1.82, 7.76], [8.831, 3.31, 14.697], [8.37, 3.352, 13.128], [3.483, 3.295, 12.655], [1.046, 8.33, 8.203], [9.168, 7.613, 13.466], [8.539, 9.688, 22.138], [5.041, 0.623, 23.665], [5.131, 1.664, 19.867], [1.488, 5.564, 18.338], [1.486, 6.937, 19.771], [3.261, 2.536, 19.634], [8.448, 1.611, 19.848], [1.368, 1.782, 19.477], [10.49, 8.315, 19.534], [10.286, 5.556, 21.857], [1.534, 4.437, 22.142], [3.289, 0.3, 21.854], [3.287, 5.547, 21.847], [10.152, 4.598, 17.998], [10.289, 0.305, 21.846], [5.004, 4.159, 19.988], [1.342, 0.772, 17.614], [6.789, 7.023, 23.239], [1.537, 0.622, 23.667], [9.901, 1.822, 17.824], [9.328, 0.203, 14.704], [1.534, 3.064, 23.616], [1.733, 9.38, 20.002], [3.047, 7.886, 14.484], [5.034, 3.065, 23.62], [6.817, 2.83, 19.596], [3.286, 3.021, 21.66], [8.508, 6.895, 19.115], [8.576, 0.299, 18.326], [8.536, 5.876, 23.673], [5.023, 9.425, 20.009], [0.503, 8.647, 14.986], [1.404, 4.267, 19.971], [5.136, 6.859, 19.841], [10.287, 8.279, 21.66], [6.788, 8.277, 21.656], [6.872, 7.969, 19.613], [10.288, 7.026, 23.244], [5.038, 5.874, 23.662], [2.299, 2.482, 16.307], [10.289, 3.029, 21.659], [10.391, 9.942, 18.386], [3.289, 7.02, 23.235], [3.288, 8.273, 21.651], [10.289, 1.772, 23.24], [6.79, 0.304, 21.848], [6.789, 1.77, 23.244], [3.371, 8.137, 19.465], [3.133, 4.012, 18.176], [8.539, 0.622, 23.666], [1.538, 9.687, 22.138], [3.288, 1.77, 23.244], [10.155, 3.009, 19.48], [3.361, 1.059, 18.19], [8.537, 8.317, 23.612], [4.938, 5.393, 18.407], [5.037, 8.315, 23.609], [8.54, 3.064, 23.614], [5.037, 4.432, 22.141], [6.789, 5.552, 21.85], [8.538, 4.439, 22.144], [2.084, 9.401, 17.1], [6.146, 8.254, 15.396], [8.486, 9.383, 19.977], [1.54, 8.316, 23.61], [5.039, 9.686, 22.138], [4.52, 8.828, 17.553], [8.385, 5.461, 17.623], [1.54, 5.875, 23.668], [2.835, 3.859, 14.039], [6.783, 3.025, 21.663], [8.46, 4.171, 20.001], [2.182, 5.186, 16.202], [8.266, 1.816, 15.201], [1.317, 2.218, 14.541], [7.744, 9.976, 13.758], [6.746, 4.227, 18.015], [6.391, 2.823, 16.185], [7.37, 7.154, 14.167], [2.453, 5.871, 14.247], [6.887, 9.285, 17.945], [7.941, 4.207, 15.746], [5.135, 0.237, 18.42], [0.233, 7.321, 17.612], [6.759, 1.528, 17.786], [10.4, 3.488, 14.846], [9.886, 8.036, 16.23], [6.489, 5.544, 13.529], [8.919, 9.534, 16.337], [2.196, 9.103, 15.414], [6.326, 6.805, 17.597], [8.678, 6.769, 16.03], [4.151, 8.143, 12.638]]}, "run_times": ["melt and quench of 2 cells with the learned potential PET-MAD, 64 runs (165 atoms): 1,991 to 5,880 s each on 4 vCPUs (AMD EPYC, Intel Xeon).", "r²SCAN relaxation, 128 runs (165 atoms): 129 to 1,307 s each on 16 vCPUs (AMD EPYC, Intel Xeon).", "HSE06 single point, 4 runs (165 atoms): 437 to 1,139 s each on 16 vCPUs (AMD EPYC, Intel Xeon)."]}